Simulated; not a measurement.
{"material": "amorphous SiO₂/largely crystalline HfO₂ with an oxide layer of 50% Sm and 50% Ti", "family": "dipole layers between amorphous silica and largely crystalline hafnia", "design": {"dopant": "Ti", "codopant": "Sm", "share": 50}, "added_cations_1e14_per_cm2": {"Sm": 3.63, "Ti": 3.63}, "method": "Learned potentials made this structure. NEP89 quenched the two films, and PET-MAD relaxed them, and then, with every mass set to 25 u, melted the middle of the stack at 5000 K, held it at 3200 K for 4.5 ps, cooled it to 1400 K in 9 ps and then to 100 K, and relaxed it. r²SCAN in our DFT code at 500 eV (PAW, Γ point, dipole correction) then relaxed it for up to 12 steps, towards 0.12 eV/Å. Atoms tagged 0 stayed where the potentials put them, and those tagged 2 moved as one body. The undoped stacks' and crystalline oxides' values were calculated beforehand in our DFT code, with the same PAW files. A threshold shift is the vacuum step of a blank, which is the same stack with a layer of HfO₂, less this stack's. The learned potential is poor for open 4f shells, so it melted Y in place of Sm, and only the DFT relaxation tells the two apart. There Sm is trivalent, with its 4f electrons held in the core, so their levels are left out of the gap.", "check_against_measurements": "This method missed its check: for six elements, differences between mean shifts were 0.32 V off, where 0.25 was allowed and predicting no change gives 0.44. That supports a large change's direction, and not its size. The other quantities are unchecked. No measured shift was compared for Sm. Measured with Ti alone, in other stacks: about +0.25 V for 1 nm of its oxide (Maeng et al., Applied Physics Letters 96, 082905, 2010).", "limits": "There is no silicon channel, gate metal or fixed charge, and the layer was put at the interface by hand. The potentials have no explicit long-range electrostatics. PET-MAD's energies favour large dipoles more than r²SCAN's do, so it probably exaggerates differences between layers. The slab's free faces can set its gap. The melt's height is fixed by an assumed volume for each oxide, which the added thickness mostly repeats.", "note": "This is one small glass. Its step scatters from glass to glass by 0.6 to 1.2 V, depending on the layer, so only the mean of many is a prediction. A state's shares are as our DFT code divides it among the atoms, and another division would give other shares.", "caution": "Some of these results are doubtful; see the notes after them.", "zero_of_the_shifts": "The blank only adds HfO₂ to HfO₂, which should shift nothing, yet its vacuum step lies 0.26 ± 0.05 V from that of the stack with no layer, for an unknown cause. So the zero of these shifts is unsure by about that much, and those from the blank were mostly more negative than the measured ones. This layer's mean shift is negative from the blank and positive from the stack with no layer, so the calculation doesn't show which way it moves a threshold.", "threshold_shift_of_all_cells_V": {"mean": -0.202, "standard_error": 0.065, "cells": 126, "mean_from_the_stack_with_no_layer": 0.062}, "r2SCAN": {"vacuum_step_hafnia_less_silica_eV": -1.676, "slab_gap_eV": 3.503, "highest_filled_state_shares": {"O": 0.95, "Si": 0.0, "Hf": 0.04, "Ti": 0.0, "Sm": 0.0}, "lowest_empty_state_shares": {"O": 0.23, "Si": 0.0, "Hf": 0.06, "Ti": 0.69, "Sm": 0.01}, "threshold_shift_V": -0.251, "largest_force_left_eV_per_angstrom": 0.067, "dopants": {"Sm": {"effective_coordination_number": 5.36, "oxygen_bond_angstrom": 2.337, "share_of_its_oxygens_on_Si": 0.45, "share_of_its_oxygens_on_Hf": 0.55}, "Ti": {"effective_coordination_number": 4.3, "oxygen_bond_angstrom": 1.863, "share_of_its_oxygens_on_Si": 0.47, "share_of_its_oxygens_on_Hf": 0.47}}, "Si_O_Si_bridges": 41, "oxygens_on_one_Si": 14, "O_O_bonds": 0}, "structure_from_the_learned_potentials": {"cell_angstrom": [10.5, 10.5, 29.0], "elements": "O O O O Si O O Si Si Si O O Si O O O O Si Si O O O O O Si Si O Si O O O O O Si Si Si O Si Si Si Si O O O O O O Si O O O O O O O O O O Si Si Si O O Si O O Si O O O Si O O O O O Hf O O Hf O O O O Hf O O O O O O O Hf O Hf O Hf O O Hf O O Hf Hf Hf Hf O Hf Hf O O Hf O O Hf O O O O O O Hf Hf O Hf O O O O O Hf Hf Hf O O Hf O Hf O O Hf O O O Ti O Ti O O Ti O O O Sm O O Sm O O O O O O Sm Sm Ti", "tags": "1011010000011000100100010110010101111111100011011001010111101110100100012111122221221221111122111222111211122112121221212111211212122222122112221111111111111111111111", "positions_angstrom": [[2.334, 6.624, 10.452], [8.428, 9.501, 7.404], [1.263, 2.571, 9.587], [1.08, 8.634, 14.557], [6.46, 1.243, 5.927], [8.971, 8.985, 13.108], [7.334, 5.438, 5.644], [0.918, 10.482, 6.442], [5.293, 10.36, 8.172], [8.407, 6.592, 6.103], [3.147, 2.494, 6.01], [0.809, 6.533, 12.904], [7.575, 8.257, 12.995], [2.041, 4.934, 5.981], [6.105, 4.55, 7.894], [6.341, 0.931, 7.52], [5.372, 10.303, 9.794], [0.314, 2.493, 8.254], [7.405, 8.448, 8.1], [1.998, 10.145, 9.979], [0.814, 1.424, 7.164], [8.409, 8.034, 5.272], [5.873, 8.886, 7.711], [4.626, 5.261, 10.064], [0.693, 5.272, 6.848], [6.039, 9.019, 10.563], [5.667, 2.126, 12.365], [3.574, 0.929, 6.056], [9.287, 2.164, 8.647], [6.986, 4.168, 11.341], [3.861, 0.274, 7.531], [3.708, 10.354, 12.307], [2.281, 0.068, 5.544], [0.63, 9.568, 9.264], [1.626, 7.925, 13.166], [0.218, 5.256, 12.073], [7.029, 4.379, 13.931], [0.934, 6.61, 9.637], [9.052, 1.401, 10.061], [6.347, 4.151, 15.482], [2.301, 10.367, 11.579], [7.872, 6.982, 7.595], [10.147, 10.115, 5.493], [5.003, 0.852, 5.258], [4.875, 7.897, 10.596], [0.26, 8.073, 9.707], [0.218, 3.897, 7.513], [6.372, 2.635, 11.034], [5.345, 2.807, 9.758], [9.927, 5.966, 6.077], [1.153, 6.205, 8.076], [7.567, 6.672, 12.495], [7.592, 0.254, 5.267], [1.291, 9.225, 12.216], [3.555, 4.084, 8.021], [7.517, 1.549, 10.518], [0.893, 0.686, 19.056], [5.738, 0.252, 15.592], [0.924, 2.558, 11.19], [6.264, 4.364, 6.262], [6.73, 5.25, 12.524], [9.858, 10.484, 9.798], [10.426, 5.659, 10.518], [4.898, 4.13, 8.935], [9.85, 2.169, 11.263], [6.743, 2.852, 5.813], [3.355, 4.049, 6.396], [1.248, 3.961, 11.94], [0.94, 9.397, 7.646], [4.732, 4.597, 5.707], [8.635, 9.6, 5.795], [7.362, 8.533, 9.719], [4.533, 9.386, 21.927], [6.127, 2.567, 18.416], [6.835, 8.267, 14.473], [3.625, 1.714, 17.693], [7.698, 2.395, 19.517], [7.302, 0.64, 23.687], [2.004, 9.384, 21.721], [0.762, 2.386, 23.309], [7.302, 7.642, 23.698], [3.188, 7.452, 13.031], [7.301, 4.135, 23.693], [4.858, 4.14, 23.735], [2.006, 9.386, 19.525], [4.858, 7.634, 23.738], [4.537, 2.388, 21.922], [0.19, 6.28, 16.927], [8.385, 0.573, 20.068], [6.362, 10.474, 18.069], [3.032, 7.346, 15.828], [5.954, 7.898, 19.549], [6.007, 2.387, 23.316], [9.78, 9.386, 21.93], [9.588, 4.452, 17.497], [5.614, 2.706, 15.695], [2.339, 2.22, 19.39], [4.86, 0.639, 23.738], [7.253, 5.895, 21.738], [6.005, 9.386, 23.319], [10.414, 4.088, 15.659], [0.602, 9.106, 17.552], [6.959, 9.391, 16.269], [0.756, 5.887, 23.312], [9.883, 0.416, 17.532], [2.186, 9.139, 16.194], [9.126, 2.336, 18.048], [3.419, 7.636, 22.207], [6.001, 5.887, 23.319], [0.641, 0.86, 16.059], [8.159, 4.229, 20.043], [8.666, 7.638, 22.22], [0.76, 7.681, 19.699], [7.251, 9.388, 21.734], [1.858, 5.808, 19.673], [4.536, 5.889, 21.919], [10.114, 4.14, 23.74], [5.268, 5.305, 15.666], [2.055, 7.64, 23.685], [1.523, 3.089, 17.646], [9.782, 5.89, 21.926], [7.103, 6.035, 19.608], [9.865, 7.49, 18.304], [3.236, 0.548, 20.116], [3.422, 4.138, 22.204], [8.543, 9.105, 17.976], [2.875, 5.882, 17.975], [2.008, 2.389, 21.721], [5.476, 5.568, 18.739], [2.055, 4.134, 23.678], [7.279, 9.349, 19.599], [3.424, 0.637, 22.204], [8.67, 4.139, 22.219], [10.115, 0.638, 23.738], [9.784, 2.39, 21.926], [0.76, 9.384, 23.311], [8.352, 6.052, 18.01], [8.672, 0.638, 22.216], [2.055, 0.635, 23.675], [2.705, 3.176, 15.129], [4.442, 7.226, 18.242], [2.006, 5.893, 21.725], [10.113, 7.635, 23.742], [7.257, 2.392, 21.732], [2.231, 1.968, 16.274], [3.029, 0.315, 15.435], [3.993, 6.502, 11.213], [9.489, 4.722, 12.955], [6.553, 9.181, 12.084], [9.038, 3.731, 14.444], [0.152, 4.993, 19.149], [7.857, 4.086, 16.158], [8.495, 7.671, 20.081], [4.557, 1.142, 13.853], [9.201, 2.077, 14.051], [1.678, 1.356, 11.99], [10.041, 0.034, 14.067], [5.19, 5.801, 12.677], [8.756, 10.355, 15.851], [5.624, 7.951, 16.75], [3.257, 7.571, 20.062], [2.924, 4.051, 20.088], [3.228, 9.078, 17.974], [1.983, 5.225, 16.12], [4.863, 7.126, 14.635], [5.388, 1.475, 17.178]]}, "structure_after_r2SCAN": {"cell_angstrom": [10.5, 10.5, 29.0], "elements": "O O O O Si O O Si Si Si O O Si O O O O Si Si O O O O O Si Si O Si O O O O O Si Si Si O Si Si Si Si O O O O O O Si O O O O O O O O O O Si Si Si O O Si O O Si O O O Si O O O O O Hf O O Hf O O O O Hf O O O O O O O Hf O Hf O Hf O O Hf O O Hf Hf Hf Hf O Hf Hf O O Hf O O Hf O O O O O O Hf Hf O Hf O O O O O Hf Hf Hf O O Hf O Hf O O Hf O O O Ti O Ti O O Ti O O O Sm O O Sm O O O O O O Sm Sm Ti", "tags": "1011010000011000100100010110010101111111100011011001010111101110100100012111122221221221111122111222111211122112121221212111211212122222122112221111111111111111111111", "positions_angstrom": [[2.297, 6.605, 10.433], [8.428, 9.501, 7.404], [1.281, 2.488, 9.574], [1.031, 8.292, 14.494], [6.46, 1.243, 5.927], [9.017, 8.742, 12.859], [7.334, 5.438, 5.644], [0.918, 10.482, 6.442], [5.293, 10.36, 8.172], [8.407, 6.592, 6.103], [3.147, 2.494, 6.01], [0.794, 6.325, 12.814], [7.608, 8.045, 12.862], [2.041, 4.934, 5.981], [6.105, 4.55, 7.894], [6.341, 0.931, 7.52], [5.366, 10.279, 9.797], [0.314, 2.493, 8.254], [7.405, 8.448, 8.1], [1.966, 10.009, 9.948], [0.814, 1.424, 7.164], [8.409, 8.034, 5.272], [5.873, 8.886, 7.711], [4.619, 5.224, 10.06], [0.693, 5.272, 6.848], [6.011, 8.971, 10.548], [5.65, 2.03, 12.252], [3.574, 0.929, 6.056], [9.287, 2.164, 8.647], [7.012, 4.023, 11.218], [3.861, 0.274, 7.531], [3.728, 10.15, 12.176], [2.281, 0.068, 5.544], [0.583, 9.484, 9.239], [1.603, 7.704, 13.08], [0.196, 5.064, 11.99], [7.005, 4.209, 13.834], [0.897, 6.553, 9.629], [9.044, 1.33, 10.012], [6.353, 3.853, 15.376], [2.298, 10.2, 11.526], [7.872, 6.982, 7.595], [10.147, 10.115, 5.493], [5.003, 0.852, 5.258], [4.855, 7.844, 10.522], [0.18, 7.996, 9.694], [0.218, 3.897, 7.513], [6.356, 2.519, 10.922], [5.312, 2.747, 9.675], [9.927, 5.966, 6.077], [1.153, 6.205, 8.076], [7.547, 6.482, 12.33], [7.592, 0.254, 5.267], [1.292, 9.079, 12.216], [3.555, 4.084, 8.021], [7.504, 1.432, 10.44], [1.0, 0.204, 18.923], [5.848, -0.091, 15.529], [0.938, 2.401, 11.166], [6.264, 4.364, 6.262], [6.716, 5.067, 12.412], [9.826, 10.412, 9.745], [10.431, 5.506, 10.444], [4.898, 4.13, 8.935], [9.858, 2.037, 11.24], [6.743, 2.852, 5.813], [3.355, 4.049, 6.396], [1.269, 3.801, 11.915], [0.94, 9.397, 7.646], [4.732, 4.597, 5.707], [8.635, 9.6, 5.795], [7.359, 8.523, 9.72], [4.624, 8.814, 21.774], [6.245, 2.2, 18.291], [6.995, 7.981, 14.392], [3.764, 1.187, 17.578], [7.787, 1.84, 19.374], [7.393, 0.068, 23.534], [2.095, 8.812, 21.568], [0.853, 1.814, 23.156], [7.393, 7.07, 23.546], [3.175, 7.288, 12.932], [7.393, 3.563, 23.54], [4.95, 3.568, 23.582], [2.066, 8.854, 19.399], [4.95, 7.062, 23.585], [4.628, 1.816, 21.769], [0.289, 5.768, 16.829], [8.529, 0.007, 19.914], [6.51, 10.106, 18.013], [3.015, 6.894, 15.692], [6.045, 7.361, 19.432], [6.098, 1.815, 23.163], [9.872, 8.814, 21.777], [9.66, 3.949, 17.357], [5.696, 2.379, 15.584], [2.458, 1.684, 19.24], [4.951, 0.067, 23.585], [7.344, 5.323, 21.585], [6.097, 8.814, 23.166], [10.447, 3.611, 15.5], [0.633, 8.628, 17.506], [7.063, 9.019, 16.178], [0.848, 5.315, 23.159], [9.938, -0.072, 17.43], [2.183, 8.648, 16.116], [9.207, 1.851, 17.904], [3.51, 7.064, 22.054], [6.092, 5.315, 23.166], [0.731, 0.371, 15.983], [8.247, 3.667, 19.895], [8.757, 7.066, 22.067], [0.849, 7.107, 19.56], [7.343, 8.816, 21.581], [1.95, 5.25, 19.52], [4.627, 5.316, 21.766], [10.205, 3.568, 23.587], [5.197, 4.939, 15.593], [2.146, 7.068, 23.532], [1.716, 2.583, 17.456], [9.873, 5.318, 21.773], [7.191, 5.488, 19.467], [9.939, 6.978, 18.175], [3.33, -0.006, 19.97], [3.513, 3.566, 22.051], [8.577, 8.566, 17.798], [2.982, 5.38, 17.842], [2.1, 1.817, 21.568], [5.59, 5.052, 18.545], [2.146, 3.561, 23.525], [7.362, 8.817, 19.454], [3.515, 0.065, 22.051], [8.761, 3.567, 22.066], [10.206, 0.066, 23.585], [9.876, 1.818, 21.773], [0.852, 8.812, 23.158], [8.452, 5.529, 17.901], [8.763, 0.066, 22.063], [2.146, 0.062, 23.522], [2.861, 2.48, 14.893], [4.54, 6.722, 18.127], [2.097, 5.321, 21.572], [10.204, 7.063, 23.59], [7.348, 1.82, 21.579], [2.356, 1.378, 16.153], [3.134, -0.261, 15.379], [3.964, 6.467, 11.174], [9.466, 4.51, 12.85], [6.506, 9.023, 12.094], [9.011, 3.46, 14.314], [0.278, 4.367, 18.996], [7.881, 3.762, 16.015], [8.587, 7.14, 19.931], [4.579, 0.962, 13.787], [9.029, 1.808, 13.899], [1.658, 1.178, 11.971], [10.115, -0.19, 13.866], [5.172, 5.603, 12.573], [8.823, 10.011, 15.756], [5.704, 7.586, 16.668], [3.354, 7.015, 19.924], [3.041, 3.506, 19.943], [3.271, 8.544, 17.865], [2.139, 4.677, 15.93], [4.918, 6.871, 14.529], [5.524, 1.087, 17.065]]}, "notes_on_the_results": {"known_limit": "Where our DFT code holds a lanthanide's 4f shell in the core, it uses pslibrary's PAW files with an added f projector. That projector was set by agreement with VASP, so a repeat in VASP isn't wholly independent. "}, "run_times": ["melt and quench of 2 cells with the learned potential PET-MAD, 64 runs (166 atoms): 2,433 to 7,972 s each on 4 vCPUs (AMD EPYC, Intel Xeon).", "r²SCAN relaxation in our DFT code, 128 runs (166 atoms): 126 to 1,040 s each on 16 vCPUs (AMD EPYC, Intel Xeon).", "HSE06 single point in our DFT code, 4 runs (166 atoms): 474 to 921 s each on 16 vCPUs (AMD EPYC)."]}